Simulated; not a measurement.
{"material": "amorphous Si₂₂Se₆₈S₁₀", "family": "selector and phase-change alloys", "design": {"base": "Se", "second": "S", "second_percent": 10, "third": "Si", "third_percent": 22, "fourth": null, "fourth_percent": 0}, "nominal_atomic_percent": {"S": 10.0, "Se": 68.0, "Si": 22.0}, "method": "One cell of this glass, which learned potentials quenched from the melt and DFT then relaxed. One cell's values scatter about the glass's. The melts were cooled under a load, which was chosen to bring six trial glasses near their measured densities. So fast a quench leaves more disorder than a real glass has, and the composition may really crystallise or unmix. VASP then calculated the cells in r²SCAN+rVV10 at one k-point, without spin. A cell counts as relaxed if no force is over 0.15 eV/Å. A learned potential proposes how the ions follow a strain or a field, and directions in which it slides are pinned. That can leave one cell's modulus a fifth too high. The moduli are Voigt's averages, an upper bound. Neighbours are counted within 0.4 Å of the sum of their covalent radii but not across four-membered rings, and their means are over the atoms. The mean bond length averages each kind of bond's median. The formation energy is from the elements' crystals and molecules, whose runs had their own cutoff and k-meshes, with no correction. The electrons' responses are plain r²SCAN's. The spectrum is of independent electrons on a finer mesh, with the empty bands raised by HSE06's shift. Tauc's line is fitted where α is 100,000 to 400,000 per cm. The index is at 1550 nm, from that spectrum alone. The index leaves out the defects' absorption, below the Tauc gap or under 0.25 eV in r²SCAN. A nearly gapless cell's index can be a fifth from the others'.", "check_against_measurements": {"summary": "Against measurements on chalcogenide films and glasses, this method's mean error, and its root-mean-square error in a change, were: density 3% low and 4% (32 cases, and 1 with no value); Young's modulus 14% low and 20% (32 cases); index 7% high and 11% (18 cases); dielectric constant κ 4% high and 24% (8 cases, and 2 with no value); Tauc gap 22% low and 29% (27 cases). Over amorphous materials of all sorts, they were 1% high and 2% for 50 bond lengths, and 1% high and 13% for 53 coordination numbers. Between like materials the Tauc gap did no better than predicting no change. There were too few cases to judge dielectric constant κ. No formation energy or thermal conductivity was compared.", "properties": {"density": {"bar": "met", "least_change_taken_as_resolved": "10%"}, "Young's modulus": {"bar": "missed, with an error in a change of 20%, against a bar of 13% and 44% for predicting no change", "least_change_taken_as_resolved": "22%"}, "refractive index": {"bar": "missed, with an error in a change of 11%, against a bar of 3.5% and 22% for predicting no change", "least_change_taken_as_resolved": "13%"}, "mean bond length": {"bar": "missed, with an error in a change of 2.7% among films, against a bar of 2% and 22% for predicting no change", "least_change_taken_as_resolved": "4%"}, "mean coordination number": {"bar": "missed, with an error in a change of 13% (15% among films), against a bar of 10% and 69% for predicting no change", "least_change_taken_as_resolved": "17%"}}, "failed": {"Tauc gap, between like materials": "an error in a change of 29%, against a bar of 9% and 24% for predicting no change"}}, "atoms_in_the_cell": {"S": 10, "Se": 68, "Si": 22}, "density_g_per_cm3": 3.404, "youngs_modulus_gpa": 11.607, "mean_coordination": 2.44, "mean_bond_length_angstrom": 2.283, "formation_energy_ev_per_atom": -0.277, "bulk_modulus_gpa": 8.829, "shear_modulus_gpa": 4.531, "failures": [], "structure_from_the_learned_potential": {"cubic_cell_side_angstrom": 14.435, "positions_angstrom": {"S": [[1.367, 9.208, 6.253], [13.671, 5.02, 11.121], [1.632, 3.525, 2.309], [14.069, 6.768, 4.491], [3.531, 5.388, 14.319], [9.276, 5.178, 2.218], [5.085, 4.657, 9.671], [4.016, 7.321, 11.531], [14.411, 0.715, 1.964], [9.121, 10.7, 4.818]], "Se": [[14.17, 10.702, 5.826], [7.65, 7.572, 3.953], [7.05, 3.13, 14.048], [3.485, 11.551, 8.401], [7.216, 11.96, 8.382], [11.248, 2.732, 0.157], [0.75, 9.741, 2.657], [5.751, 2.934, 1.603], [6.75, 1.875, 7.971], [11.496, 2.269, 5.098], [10.661, 2.978, 7.207], [8.908, 0.29, 10.261], [8.395, 1.27, 0.009], [5.331, 10.679, 11.425], [5.083, 14.091, 6.003], [9.707, 11.244, 11.897], [9.547, 13.849, 6.732], [6.996, 13.407, 10.316], [3.618, 0.425, 2.567], [0.495, 11.449, 13.004], [7.573, 7.544, 11.88], [4.133, 1.116, 10.52], [3.88, 3.761, 6.617], [11.25, 12.995, 12.602], [2.968, 7.192, 3.523], [0.318, 6.798, 0.742], [10.221, 5.243, 9.831], [12.14, 9.563, 6.152], [5.911, 12.948, 0.398], [5.59, 10.257, 5.711], [7.408, 13.909, 13.279], [2.213, 2.234, 9.697], [1.937, 6.035, 9.023], [11.989, 1.906, 10.528], [1.533, 5.759, 13.434], [2.483, 14.011, 13.459], [14.312, 3.452, 7.755], [12.637, 11.706, 1.324], [5.527, 5.121, 2.393], [1.269, 9.879, 11.569], [1.534, 1.256, 5.255], [3.383, 9.051, 0.156], [7.992, 2.417, 9.932], [12.117, 8.068, 11.709], [7.87, 3.947, 5.214], [13.012, 10.316, 14.028], [7.311, 5.426, 6.981], [11.94, 13.093, 4.291], [6.526, 10.677, 0.297], [0.201, 10.385, 9.438], [12.666, 11.465, 9.958], [3.88, 1.312, 12.833], [13.055, 7.002, 8.14], [0.32, 0.36, 12.763], [12.666, 3.94, 1.599], [5.678, 10.642, 3.349], [5.82, 8.487, 8.699], [6.636, 7.242, 14.068], [10.55, 4.342, 13.025], [8.243, 13.55, 3.223], [9.947, 8.847, 9.099], [8.665, 10.418, 1.235], [0.516, 2.625, 13.293], [10.771, 6.296, 5.44], [11.305, 8.268, 2.577], [2.463, 12.105, 4.853], [13.095, 0.092, 7.64], [10.997, 13.321, 0.381]], "Si": [[14.224, 5.301, 9.068], [0.062, 2.679, 1.109], [12.494, 2.181, 8.316], [11.737, 4.095, 11.104], [9.706, 12.755, 4.762], [12.231, 7.836, 4.646], [9.773, 6.855, 3.466], [11.411, 7.205, 9.711], [5.466, 10.716, 9.15], [11.554, 0.166, 5.957], [5.805, 3.937, 7.799], [7.518, 5.365, 3.442], [4.374, 7.216, 13.621], [4.222, 11.98, 6.282], [1.666, 1.514, 3.006], [3.194, 4.115, 8.791], [11.164, 9.91, 10.75], [5.71, 8.474, 10.964], [1.966, 8.098, 1.644], [3.219, 14.246, 4.718], [7.875, 11.296, 3.185], [1.155, 8.27, 4.358]]}}, "structure_relaxed_by_dft": {"cubic_cell_side_angstrom": 14.545, "positions_angstrom": {"S": [[1.347, 9.296, 6.277], [13.725, 5.039, 11.243], [1.742, 3.507, 2.217], [14.189, 6.784, 4.586], [3.537, 5.395, 14.321], [9.334, 5.149, 2.298], [5.108, 4.696, 9.785], [4.037, 7.45, 11.616], [0.092, 0.702, 1.835], [9.165, 10.791, 4.853]], "Se": [[14.247, 10.735, 5.841], [7.773, 7.647, 3.957], [7.084, 3.179, 14.147], [3.499, 11.564, 8.412], [7.239, 12.131, 8.531], [11.44, 2.713, 0.086], [0.673, 9.762, 2.688], [5.733, 3.031, 1.561], [6.838, 1.981, 8.039], [11.491, 2.284, 5.193], [10.674, 2.966, 7.311], [8.921, 0.347, 10.346], [8.493, 1.37, 0.021], [5.283, 10.83, 11.514], [5.064, 14.189, 6.08], [9.801, 11.365, 11.945], [9.54, 13.988, 6.775], [7.04, 13.506, 10.522], [3.699, 0.373, 2.58], [0.565, 11.526, 13.136], [7.597, 7.719, 11.997], [4.239, 1.128, 10.569], [3.864, 3.797, 6.745], [11.387, 13.083, 12.676], [2.947, 7.239, 3.529], [0.347, 6.848, 0.732], [10.277, 5.32, 9.941], [12.239, 9.542, 6.205], [6.065, 13.08, 0.368], [5.595, 10.33, 5.684], [7.574, 14.107, 13.39], [2.272, 2.272, 9.864], [1.904, 6.055, 9.133], [12.006, 1.935, 10.618], [1.533, 5.842, 13.493], [2.666, 14.087, 13.528], [14.376, 3.45, 7.882], [12.683, 11.78, 1.335], [5.589, 5.235, 2.357], [1.22, 9.875, 11.724], [1.545, 1.271, 5.191], [3.432, 9.083, 0.2], [7.957, 2.457, 10.085], [12.202, 8.163, 11.811], [7.87, 4.053, 5.29], [13.138, 10.431, 14.139], [7.246, 5.553, 7.015], [11.982, 13.187, 4.387], [6.668, 10.822, 0.225], [0.189, 10.377, 9.569], [12.778, 11.519, 10.022], [4.08, 1.27, 12.896], [13.156, 7.04, 8.271], [0.509, 0.32, 12.802], [12.89, 3.935, 1.483], [5.716, 10.711, 3.339], [5.912, 8.624, 8.812], [6.647, 7.25, 14.148], [10.639, 4.348, 13.132], [8.298, 13.628, 3.226], [10.028, 8.908, 9.185], [8.756, 10.478, 1.273], [0.637, 2.596, 13.298], [10.865, 6.291, 5.507], [11.421, 8.239, 2.614], [2.454, 12.208, 4.896], [13.12, 0.101, 7.727], [11.097, 13.441, 0.328]], "Si": [[14.297, 5.309, 9.194], [0.179, 2.665, 1.002], [12.532, 2.2, 8.407], [11.786, 4.134, 11.185], [9.727, 12.854, 4.816], [12.335, 7.819, 4.702], [9.879, 6.838, 3.514], [11.491, 7.266, 9.83], [5.489, 10.85, 9.24], [11.573, 0.171, 6.038], [5.809, 4.015, 7.888], [7.558, 5.437, 3.472], [4.385, 7.253, 13.697], [4.235, 12.057, 6.297], [1.74, 1.503, 2.937], [3.207, 4.153, 8.937], [11.241, 9.998, 10.82], [5.729, 8.622, 11.075], [1.959, 8.171, 1.66], [3.236, 14.341, 4.733], [7.927, 11.366, 3.207], [1.131, 8.315, 4.391]]}}, "run_times": ["melt and quench on a learned NEP in LAMMPS, and an anneal on PET-MAD-S 1.6, 6 runs (100 atoms): 788 to 1,282 s each on 4 vCPUs (AMD EPYC, Intel Xeon).", "r²SCAN+rVV10 relaxation in VASP, 6 runs (100 atoms): 530 to 3,357 s each on 16 vCPUs (AMD EPYC).", "r²SCAN response to a field in VASP, 4 runs (100 atoms): 2,093 to 3,296 s each on 16 vCPUs (AMD EPYC).", "r²SCAN+rVV10 force constants in VASP, 4 runs (100 atoms): 604 to 862 s each on 16 vCPUs (AMD EPYC).", "r²SCAN+rVV10 elastic constants in VASP, with no result, 2 runs: 1,270 to 1,525 s each on 16 vCPUs (AMD EPYC).", "HSE06 levels in VASP, 4 runs (100 atoms): 195 to 297 s each on 16 vCPUs (AMD EPYC).", "r²SCAN optical spectrum in VASP, 4 runs (100 atoms): 549 to 1,183 s each on 16 vCPUs (AMD EPYC, Intel Xeon).", "r²SCAN+rVV10 elastic constants in VASP, 4 runs (100 atoms): 845 to 1,813 s each on 16 vCPUs (AMD EPYC, Intel Xeon)."]}